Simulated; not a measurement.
{"formula": "InAlP2", "space_group": "P-4m2", "property": "Seebeck coefficient against doping and temperature", "of": {"carriers": "holes"}, "method": {"name": "Boltzmann equation at a constant relaxation time, on r²SCAN's bands with spin–orbit coupling", "program": "The DFT code and BoltzTraP2 26.3.1"}, "notes": ["BoltzTraP2 interpolated the bands from 385 k-points that symmetry leaves distinct, and misses further points near the edges by about 2 meV.", "Each mass is that of one parabolic band with as many holes and the same conductivity or Seebeck coefficient.", "The values without an axis are for grains of all orientations side by side.", "While one sign of carrier conducts, the coefficient depends on how the relaxation time changes with energy, and not on its length. The second set of values has scattering in proportion to the density of states, which in doped crystals missed measurements by more, nearly always falling short, and sometimes had the wrong sign.", "Doping only moves the Fermi level in the static crystal's bands, which is crude at 10²¹ per cm³. Phonon drag and polarons are left out, and whether the crystal can be so doped or so heated isn't calculated.", "The remaining notes are on the crystal's structure and ground state.", "The gap in r²SCAN is typically 20 to 30% too narrow, by our tests."], "caution": "Some of these results are doubtful; see the notes after them.", "values": {"net_doping_per_cm3": [1e+18, 1e+19, 1e+20, 1e+21], "seebeck_coefficient_microvolt_per_K": {"300 K": [488, 297, 133, 52], "600 K": [607, 410, 226, 100], "900 K": [682, 485, 294, 140]}, "seebeck_coefficient_with_scattering_by_density_of_states_microvolt_per_K": {"300 K": [370, 194, 76, 23], "600 K": [507, 312, 141, 45], "900 K": [581, 384, 199, 71]}, "seebeck_coefficient_by_axis_microvolt_per_K": {"a": {"300 K": [490, 299, 135, 50], "600 K": [606, 410, 224, 97], "900 K": [680, 482, 291, 139]}, "c": {"300 K": [483, 291, 129, 59], "600 K": [609, 412, 231, 107], "900 K": [688, 491, 301, 144]}}, "conductivity_over_relaxation_time_1e18_per_ohm_m_s": {"300 K": [0.054, 0.53, 5.1, 40], "600 K": [0.049, 0.48, 4.7, 40], "900 K": [0.045, 0.45, 4.4, 40]}, "conductivity_over_relaxation_time_by_axis_1e18_per_ohm_m_s": {"a": {"300 K": [0.057, 0.56, 5.5, 42], "600 K": [0.052, 0.51, 5.0, 41], "900 K": [0.047, 0.47, 4.6, 41]}, "c": {"300 K": [0.048, 0.48, 4.4, 38], "600 K": [0.043, 0.42, 4.1, 38], "900 K": [0.04, 0.4, 3.9, 37]}}, "undoped_seebeck_coefficient_microvolt_per_K": {"900 K": -201}, "undoped_seebeck_coefficient_with_scattering_by_density_of_states_microvolt_per_K": {"900 K": -373}, "undoped_seebeck_coefficient_by_axis_microvolt_per_K": {"a": {"900 K": -59}, "c": {"900 K": -430}}, "undoped_conductivity_over_relaxation_time_1e18_per_ohm_m_s": {"900 K": 7.1e-05}, "undoped_conductivity_over_relaxation_time_by_axis_1e18_per_ohm_m_s": {"a": {"900 K": 6.6e-05}, "c": {"900 K": 8.1e-05}}, "undoped_carriers_of_each_sign_per_cm3": {"900 K": 690000000000000.0}, "fermi_level_below_the_valence_band_top_eV": {"300 K": [-0.07, 0.0, 0.08, 0.28], "600 K": [-0.21, -0.09, 0.05, 0.26], "900 K": [-0.38, -0.2, -0.02, 0.24]}, "conductivity_mass_in_electron_masses": {"300 K": [0.52, 0.53, 0.55, 0.7], "600 K": [0.58, 0.58, 0.6, 0.7], "900 K": [0.63, 0.63, 0.64, 0.71]}, "seebeck_mass_in_electron_masses": {"300 K": [0.96, 0.99, 1.1, 1.8], "600 K": [1.2, 1.2, 1.3, 1.8], "900 K": [1.4, 1.4, 1.5, 1.9]}, "highest_power_factor_over_relaxation_time_1e10_W_per_m_K2_s": {"300 K": 11, "600 K": 40, "900 K": 78}, "doping_at_that_power_factor_per_cm3": {"300 K": 1e+21, "600 K": 1e+21, "900 K": 1e+21}, "seebeck_coefficient_at_that_power_factor_microvolt_per_K": {"300 K": 52, "600 K": 100, "900 K": 140}, "with_a_coefficient_of_at_least_100_microvolt_per_K": {"highest_power_factor_over_relaxation_time_1e10_W_per_m_K2_s": {"300 K": 9.1}, "doping_at_that_power_factor_per_cm3": {"300 K": 1e+20}, "seebeck_coefficient_at_that_power_factor_microvolt_per_K": {"300 K": 114}}, "gap_of_these_bands_eV": 1.86}, "structure": {"cell": {"a": 4.017, "c": 5.693}, "sites": [["In", "1a", 0, 0, 0], ["Al", "1c", 0.5, 0.5, 0.5], ["P", "2g", 0, 0.5, 0.2725]], "relaxed_in": "r²SCAN", "starting_structure": "a calculated one, made by putting other elements into a structure from the Materials Project or the Crystallography Open Database and relaxing it with the learned potential PET-OMat"}, "ground_state": {"method": "r²SCAN", "program": "dft", "energy_above_hull_meV_per_atom": 14, "magnetic_order": "none"}, "notes_on_the_results": {"notes": ["The bands have a gap of 1.86 eV, against a gap of 1.91 eV without spin–orbit coupling.", "Within 0.3 eV of their top, the valence bands have maxima at Γ (one valley) and at Γ (one valley, 0.05 eV lower).", "The undoped values hang on the gap, and the coefficient above all on the assumption that electrons and holes have the same relaxation time. At 900 K they hold only for a perfect crystal, since a real one's defects can outnumber so few carriers. At 900 K the coefficient can be tens of μV/K off, since the sums count no state over 18 kT from the Fermi level. At 300 and 600 K the gap is too wide for the sums to give them.", "The highest power factor is sought among the dopings of 10¹⁷ to 10²¹ per cm³ that give the coefficient the carriers' own sign, and leave the Fermi level within 0.5 eV of the gap. At 300, 600 and 900 K it is still rising at one of those limits. At 300 K its coefficient is under 100 μV/K in size, so the carriers' own conduction of heat would leave a poor thermoelectric.", "The remaining notes are on the crystal's structure and ground state.", "Another structure of this formula, one from Alexandria in space group I-42d, lies 14 meV per atom below the crystal."], "on_the_method": {"known_error": "In our only tests with gaps over 1 eV in r²SCAN, on three oxides and TiCoSb, whose gaps reach 2.2 eV, it fell short of all 14 measured coefficients, typically by a third."}}, "run_times": {"this_property": ["r²SCAN+SOC single point with band energies, 2 runs (4 atoms, 96 k-points): 9 s (bands at 14 k-points) and 15 s (bands at 50 k-points) on 4 vCPUs (AMD EPYC).", "r²SCAN+SOC single point with band energies, 2 runs (4 atoms, 96 k-points): 10 s (bands at 157 k-points) and 10 s (bands at 200 k-points) on 16 vCPUs (AMD EPYC).", "BoltzTraP2, band interpolation and Boltzmann transport (4 atoms, 12 bands, 385 irreducible k-points): 21 s on 4 vCPUs (AMD EPYC).", "BoltzTraP2, band interpolation and search for valleys (4 atoms, 12 bands, 385 irreducible k-points): 28 s on 4 vCPUs (AMD EPYC).", "Together these used 10 vCPU-minutes."]}}